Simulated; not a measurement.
{"formula": "Co2Ni5Pt", "space_group": "Immm", "property": "band gap", "method": {"name": "HSE06, without phonons or spin–orbit coupling", "program": "dft", "known_error": "In our tests HSE06 closed several narrow gaps, of up to 0.3 eV, and an optical one of 0.75 eV. A zero can also be false where the real crystal has a lower symmetry."}, "notes": ["The remaining notes are on the crystal's structure and ground state.", "r²SCAN puts the magnetic metals Cr, Fe and Co too low in energy beside many of their compounds, so one that has been made can seem unstable, most of all where that element is among its competing phases.", "r²SCAN can give a metal moments that are too large, or that the real one lacks, and can choose the wrong order."], "structure": {"cell": {"a": 2.522, "b": 7.681, "c": 9.37}, "sites": [["Co", "4i", 0, 0, 0.2522], ["Ni", "2a", 0, 0, 0], ["Ni", "8l", 0, 0.272, 0.3688], ["Pt", "2d", 0.5, 0, 0.5]], "relaxed_in": "r²SCAN", "starting_structure": "a calculated one from the Alexandria database"}, "values": {"band_gap_eV": 0.0}, "ground_state": {"method": "r²SCAN", "program": "dft", "energy_above_hull_meV_per_atom": 95, "band_gap_eV": 0.0, "band_gap_with_spin_orbit_eV": 0.0, "magnetic_order": "ferromagnetic"}, "notes_on_the_results": {"notes": ["Neither spin has a gap at the Fermi level in HSE06."]}, "run_times": {"this_property": ["HSE06 single point with band energies (8 atoms, 192 k-points, bands at 10 k-points, spin-polarised): 77 s on 16 vCPUs (Intel Xeon).", "HSE06 single point (8 atoms, 192 k-points, spin-polarised): 58 s on 16 vCPUs (Intel Xeon).", "Together these used 36 vCPU-minutes."]}}